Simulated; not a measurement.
{"formula": "InSnS2", "space_group": "P-1", "property": "band gap", "method": {"name": "HSE06, without phonons or spin–orbit coupling, but for the values that name the coupling", "program": "dft", "known_error": "In our tests on 27 semiconductors to which it gave under 1 eV, HSE06 missed the measured gap by 0.2 eV on average."}, "notes": ["HSE06's band edges were sought on its k-mesh, at points where the ground state's bands lie at or near their edges, and where its own levels pointed to a narrower gap. So a place that symmetry doesn't fix is usually taken from those bands, and is only rough.", "The change that spin–orbit coupling makes to the gap is from HSE06 made self-consistent with it.", "Coordinates of k are in the reciprocal axes of the conventional cell."], "caution": "The crystal's structure or ground state is in some doubt; see the notes after the results.", "values": {"band_gap_eV": 0.86, "gap_type": "indirect", "valence_top_at": "near k = (0.19, 0.35, −0.09)", "conduction_bottom_at": "near k = (0.39, 0.11, 0.03)", "least_direct_gap_eV": 1.08, "least_direct_gap_at": "near k = (0.29, 0.29, −0.07)", "band_gap_with_spin_orbit_eV": 0.84, "least_direct_gap_with_spin_orbit_eV": 1.06}, "structure": {"cell": {"a": 7.125, "b": 9.137, "c": 14.756, "alpha": 72.52, "beta": 70.9, "gamma": 65.81}, "sites": [["In", "2i", -0.0049, 0.3183, 0.3744], ["In", "2i", 0.298, 0.549, 0.1181], ["In", "2i", 0.4153, 0.9566, 0.1148], ["In", "2i", 0.4158, 0.2215, 0.3841], ["Sn", "2i", 0.039, 0.1067, 0.6236], ["Sn", "2i", 0.2513, 0.9244, 0.8804], ["Sn", "2i", 0.1117, 0.6355, 0.8761], ["Sn", "2i", 0.462, 0.6776, 0.3862], ["S", "2i", 0.1174, 0.1028, 0.2503], ["S", "2i", 0.0684, 0.4599, 0.7804], ["S", "2i", 0.1334, 0.8621, 0.0949], ["S", "2i", 0.2693, 0.8451, 0.5398], ["S", "2i", 0.2546, 0.4738, 0.5143], ["S", "2i", 0.3491, 0.3744, 0.0042], ["S", "2i", 0.5093, 0.4411, 0.244], ["S", "2i", 0.3584, 0.0449, 0.6856]], "relaxed_in": "r²SCAN+rVV10", "starting_structure": "a calculated one from the Alexandria database"}, "ground_state": {"method": "r²SCAN+rVV10", "program": "dft", "energy_above_hull_meV_per_atom": 122, "band_gap_eV": 0.61, "band_gap_with_spin_orbit_eV": 0.6, "magnetic_order": "none"}, "notes_on_the_results": {"notes": ["The remaining notes are on the crystal's structure and ground state.", "The crystal's relaxation moved far from the starting structure."]}, "run_times": {"this_property": ["HSE06 single point with band energies, 2 runs (32 atoms): 34 s (6 k-points, bands at 3 k-points) and 99 s (12 k-points, bands at 9 k-points) on 32 vCPUs (Intel Xeon).", "HSE06+SOC single point with band energies (32 atoms, 6 k-points, bands at 3 k-points): 5.6 min on 32 vCPUs (Intel Xeon).", "Together these used 4.2 vCPU-hours."]}}